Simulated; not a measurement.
{"formula": "Zn2SnO4", "space_group": "P4_122", "property": "refractive index and optical absorption", "method": {"name": "r²SCAN by independent particles, moved to HSE06's gap, without excitons, local fields, phonons or spin–orbit coupling", "program": "dft", "known_error": "In our tests on 54 crystals with direct gaps over 1.2 eV, it missed the refractive index measured below the gap by 3% on average, while Abbe numbers were about a quarter too high, and absorption near the edge was often only half the measured."}, "notes": ["The onsets share the error of HSE06's gap. In our tests on 31 oxides and halides of Zn, Cd, Ga, In, Ge, Sn or Sb, HSE06's gap was nearly always narrower than the measured one, by 0.55 eV on average.", "The remaining notes are on the crystal's structure and ground state.", "The gap of an oxide of Zn, Cd, In or tetravalent Sn in r²SCAN is often half the real one."], "structure": {"cell": {"a": 6.133, "c": 8.616}, "sites": [["Zn", "4a", 0, 0.2248, 0], ["Zn", "4c", 0.2539, 0.2539, 0.375], ["Sn", "4b", 0.5, 0.2339, 0], ["O", "8d", 0.0103, 0.2553, 0.756], ["O", "8d", 0.2574, 0.4775, 0.9901]], "relaxed_in": "r²SCAN", "starting_structure": "a calculated one from the Alexandria database"}, "values": {"refractive_index_at_long_wavelengths": 1.93, "electronic_permittivity": 3.71, "refractive_index_at_589_nm": 1.97, "birefringence_at_long_wavelengths": 0.002, "birefringence_at_589_nm": 0.002, "abbe_number": 30, "onset_of_direct_absorption_at_1_per_μm_eV": 3.89, "onset_above_band_gap_eV": 0.63, "onset_of_direct_absorption_at_10_per_μm_eV": 4.48, "direct_absorption_at_589_nm_per_μm": 0, "efficiency_of_an_ideal_solar_cell_0.5_μm_thick_by_direct_absorption_percent": 0.6}, "measured": ["Measured on Zn2SnO4 (Fd-3m): electronic permittivity 4.06 (film, optical reflectance).", "Measured on Zn2SnO4 (Fd-3m): electronic permittivity 4.13 (film, optical reflectance).", "Measured on Zn2SnO4 (Fd-3m): refractive index 2."], "ground_state": {"method": "r²SCAN", "program": "dft", "energy_above_hull_meV_per_atom": 8, "magnetic_order": "none"}, "notes_on_the_results": {"notes": ["Every transition is moved up by 1.24 eV, which makes the least direct gap 3.26 eV, as in HSE06. That is also its band gap.", "The transition across r²SCAN's least direct gap, at Γ, is weak: its Kane energy 2|p|²/m is 0.14 eV, as a mean over polarisations (0.20 across c and 0.00 along c). That is summed over the 3 transitions within about 0.03 eV of the lowest. The first transition at that point whose mean Kane energy is 1 eV or more lies 0.65 eV higher.", "Direct absorption that is under 1 per μm, but can still matter in a thick piece, begins at the least direct gap of 3.26 eV.", "The polarisations' onsets lie close together: their spread, from where one reaches 1 per μm to where all do, is 0.05 eV."]}, "run_times": {"this_property": ["HSE06 single point with band energies (28 atoms, 32 k-points, bands at 2 k-points): 1.9 min on 16 vCPUs (AMD EPYC).", "r²SCAN single point with independent-particle optics, 2 runs (28 atoms, 64 k-points): 28 s (1 k-point for the optics, 38 empty bands) and 9.3 min (75 empty bands) on 4 vCPUs (AMD EPYC).", "Together these used 70 vCPU-minutes."]}}